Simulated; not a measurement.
{"formula": "La4NiCl5", "space_group": "Immm", "property": "relaxed structure and formation energy", "method": {"name": "r²SCAN+rVV10", "program": "dft", "known_error": "On compounds with a large volume per atom in our tests, it missed measured formation enthalpies by 0.06 eV per atom and volumes by 1.7% on average. Its competing phases and elements may have used any of our builds. Put on one zero, their energies agreed within 0.13 meV per atom in nine of ten, but about one magnetic run in fifty ended in another state."}, "notes": ["A learned potential took the relaxation's first steps, and DFT finished it. No distortion of lower symmetry was looked for, except any that an order of spins or orbitals brings, so the crystal may be unstable against one.", "The hull is built from a list of measured and predicted phases of these elements, in the same method. Most of those were relaxed by a learned potential and then loosely by DFT, which in a few left the potential's cell as it was.", "In our tests the cohesive energies of 22 transition metals missed by 0.4 eV per atom on average, and a compound carries its elements' errors in proportion.", "The states at the Fermi level are averaged over about 0.1 eV.", "A label such as La1 counts that element's sites, in the structure's order.", "The formation energy is relative to double hcp La, ferromagnetic fcc Ni and Cl₂ molecules.", "Our list of phases has no other structure of this formula, so none was compared.", "Without a U, r²SCAN+rVV10 can turn an insulating oxide or halide with moments into a metal.", "r²SCAN+rVV10 can give a metal moments that are too large, or that the real one lacks, and can choose the wrong order."], "caution": "Some of these results are doubtful; see the notes after them.", "structure": {"cell": {"a": 3.832, "b": 8.358, "c": 17.039}, "sites": [["La", "4g", 0, 0.2769, 0], ["La", "4i", 0, 0, 0.3148], ["Ni", "2c", 0.5, 0.5, 0], ["Cl", "2b", 0, 0.5, 0.5], ["Cl", "8l", 0, 0.2218, 0.1688]], "relaxed_in": "r²SCAN+rVV10", "before_relaxation": {"source": "a calculated one from the Alexandria database", "space_group": "Immm", "cell": {"a": 3.928, "b": 8.416, "c": 17.169}, "sites": [["La", "4g", 0, 0.2758, 0], ["La", "4i", 0, 0, 0.3204], ["Ni", "2c", 0.5, 0.5, 0], ["Cl", "2b", 0, 0.5, 0.5], ["Cl", "8l", 0, 0.2296, 0.1695]]}}, "values": {"formation_energy_eV_per_atom": -1.999, "energy_above_hull_meV_per_atom": 17, "cohesive_energy_eV_per_atom": 4.84, "band_gap_eV": 0.0, "states_at_fermi_level_per_eV_per_atom": 0.34, "unenhanced_sommerfeld_coefficient_mJ_per_K2_per_mol_of_atoms": 0.79, "density_g_per_cm3": 4.82, "volume_Å3_per_atom": 27.29, "magnetic_order": "ferromagnetic", "kind_of_order_is_decided_in_this_method": false, "net_moment_μB_per_formula_unit": 1.43, "dimensions_of_bonding": 3, "is_polar": false, "nearest_neighbours_Å": {"La–Ni": 2.67, "La–Cl": 2.91}, "neighbours": {"La1": "2 Ni at 2.67 Å and 4 Cl (2 at 2.91 and 2 at 3.00 Å)", "La2": "6 Cl (4 at 3.03 and 2 at 3.10 Å), 1 Ni at 3.16 Å and 2 La at 3.83 Å [distorted LaCl₆ trigonal prism]", "Ni": "6 La (4 at 2.67 and 2 at 3.16 Å) [octahedron, uneven bonds]", "Cl1": "4 La at 3.00 Å", "Cl2": "4 La (1 at 2.91, 2 at 3.03 and 1 at 3.10 Å)"}, "shortest_distances_of_other_pairs_Å": {"La–La": 3.73, "Ni–Ni": 3.83}, "lowest_mixture_of_other_formulas": [{"formula": "La6NiCl11", "space_group": "C2/m", "share_of_atoms": 0.429, "formation_energy_eV_per_atom": -2.404, "structure_is_by_analogy": true}, {"formula": "La8Ni4Cl7", "space_group": "C2/m", "share_of_atoms": 0.362, "formation_energy_eV_per_atom": -1.594, "structure_is_by_analogy": true}, {"formula": "LaCl", "space_group": "P6_3/mmc", "share_of_atoms": 0.209, "formation_energy_eV_per_atom": -1.954, "structure_is_by_analogy": true}], "energy_above_that_mixture_meV_per_atom": 17}, "notes_on_the_results": {"notes": ["Through its 4 Cl, La1 shares an edge with 1 La, and corners with 10 La (La–Cl–La 79 to 180°). Through its 6 Cl, La2 shares edges with 6 La, and corners with 6 La (La–Cl–La 88 to 152°). That count leaves out Ni.", "The relaxed crystal is itself among the listed phases, one from Alexandria.", "The magnetic order is undecided, since the lowest states are too close to rank with confidence."]}, "run_times": {"relaxation_and_ground_state": ["The learned potential PET-OMat, first guess at the structure, which DFT may not use (10 atoms): 8 s on 4 vCPUs (Intel Xeon).", "r²SCAN+rVV10 single point, 10 runs (10 atoms): from 13 s (64 k-points, light settings) to 66 s (64 k-points, spin-polarised, light settings) on 4 vCPUs (Intel Xeon), summing to 5.4 min.", "r²SCAN+rVV10 single point, 12 runs (spin-polarised): from 6 s (20 atoms, 32 k-points, light settings) to 77 s (20 atoms, 200 k-points) on 16 vCPUs, summing to 5.0 min.", "r²SCAN+rVV10 relaxation, 4 runs: from 15 s (10 atoms, 160 k-points, 5 steps) to 69 s (20 atoms, 80 k-points, spin-polarised, 5 steps) on 16 vCPUs (Intel Xeon), summing to 2.5 min.", "r²SCAN+rVV10 single point with band energies (10 atoms, 400 k-points, bands at 146 k-points, spin-polarised): 20 s on 16 vCPUs (AMD EPYC).", "Together these used 2.5 vCPU-hours."]}}